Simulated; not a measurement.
{"formula": "NaLiMoF6", "space_group": "C2/c", "property": "magnetic ground state among collinear orders", "method": {"name": "r²SCAN+U (U = 2.7 eV on Mo)", "program": "dft", "known_error": "On oxides and halides with a U in our tests, it told rightly whether a magnet has a net moment or is an antiferromagnet in 158 of 184, missed measured ordered moments by 0.3 μB on average, and gave an order to 10 of 11 that really have none. Its competing phases and elements may have used any of our builds. Put on one zero, their energies agreed within 0.13 meV per atom in nine of ten, but about one magnetic run in fifty ended in another state."}, "notes": ["The moments are spins alone, and a site's is that within a sphere whose radius is about 0.4 of its atom's shortest bond. That holds only a third to three quarters of a 4d or 5d ion's spin.", "A label such as F3 counts that element's sites, in the structure's order.", "The gap in r²SCAN+U may be too narrow, but a U on Mo or W can also open a gap in a crystal that is really a metal.", "With a U, an order of the d orbitals can distort a crystal far more than it really does."], "caution": "Some of these results are doubtful; see the notes after them.", "values": {"magnetic_order": "ferromagnetic", "kind_of_order_is_decided_in_this_method": false, "net_moment_μB_per_formula_unit": 2.0, "magnetisation_T": 0.2, "site_moments_μB": {"Mo": 1.09, "F3": 0.05}, "list_of_orders": [{"order": "parallel spins", "energy_meV_per_magnetic_atom": 0}, {"order": "spins opposed in none of the Mo–Mo pairs at 5.20 Å and half at 5.66 Å", "energy_meV_per_magnetic_atom": 0.1}, {"order": "spins opposed in half of the Mo–Mo pairs at 5.20 Å and none at 5.66 Å", "energy_meV_per_magnetic_atom": 0.1}, {"order": "spins opposed in half of the Mo–Mo pairs at 5.20 Å and half at 5.66 Å", "energy_meV_per_magnetic_atom": 0.1}, {"order": "spins opposed in all of the Mo–Mo pairs at 5.20 Å and all at 5.66 Å", "energy_meV_per_magnetic_atom": 0.1}]}, "structure": {"cell": {"a": 5.318, "b": 8.945, "c": 9.678, "beta": 90.12}, "sites": [["Na", "4a", 0, 0, 0], ["Li", "4e", 0, 0.322, 0.25], ["Mo", "4e", 0, 0.6643, 0.25], ["F", "8f", 0.144, 0.4991, 0.8582], ["F", "8f", 0.17, 0.1866, 0.8619], ["F", "8f", 0.1792, 0.1726, 0.3594]], "relaxed_in": "r²SCAN+U (U = 2.7 eV on Mo)", "starting_structure": "a calculated one from the Alexandria database"}, "ground_state": {"method": "r²SCAN+U", "program": "dft", "energy_above_hull_meV_per_atom": 14}, "notes_on_the_results": {"notes": ["By their coarse meshes of k-points, the list's energies can be several meV off.", "The lowest orders that were compared lie within 1 meV per magnetic atom of each other, so in this method the crystal would order only below about 10 K, if at all, unless other pairs of spins couple more strongly.", "The crystal's relaxation began in space group P-31c with 18 atoms in the primitive cell, and didn't keep that symmetry.", "The magnetic order is undecided, since the lowest states are too close to rank with confidence. One of them has opposed spins and no net moment, and the values are for another.", "This is the lowest state found from 11 collinear starts. The list's distances and energies, per Mo, are from rougher runs with fewer k-points, on the structure relaxed from parallel spins. In the rougher runs, an opposed order at +0.1 meV per Mo has a gap in r²SCAN+U that is 0.08 eV wider than parallel spins'. The list leaves out further states, from +0.1 up.", "The electrons with a U may settle in several states, and this is the lowest that a search found in this cell. The orbitals with a U have less symmetry than the starting structure, and the atoms were free to follow. A run that starts from free atoms' orbitals, with high parallel spins, ends instead in another insulating state. That lies 4 meV per atom above the lowest state that a search of the orbitals finds, with both on a starting guess that a learned potential had relaxed and DFT hadn't."]}}